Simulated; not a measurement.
{"formula": "NaEuTiNbO6F", "space_group": "Imma", "property": "band gap", "method": {"name": "HSE06, without phonons or spin–orbit coupling", "program": "dft", "known_error": "We have no test on trivalent europium, whose empty 4f level may set the gap, and in our tests on three chalcogenides of divalent europium, whose gaps start from 4f levels, HSE06 was 1 to 1.5 eV narrower than the measured gap."}, "notes": ["The least direct gap is taken within one spin.", "HSE06 with spin–orbit coupling isn't set up here for magnets.", "Spin–orbit coupling, which is left out, splits a partly filled f shell, and may change this gap markedly.", "Coordinates of k are in the reciprocal axes of the conventional cell.", "The remaining notes are on the crystal's structure and ground state.", "r²SCAN puts Eu's filled 4f levels too high, which narrows the gap of a compound of divalent Eu or closes it, and its volume can be 5% too small. It also binds trivalent Eu too weakly, by about 0.6 eV for each Eu atom beyond its usual error, in our test against measurement.", "r²SCAN can choose the wrong magnetic order, or give one to a crystal that really has none."], "caution": "The crystal's structure or ground state is in some doubt; see the notes after the results.", "structure": {"cell": {"a": 7.116, "b": 7.458, "c": 10.211}, "sites": [["Na", "4c", 0.25, 0.25, 0.25], ["Eu", "4a", 0, 0, 0], ["Ti", "4d", 0.25, 0.25, 0.75], ["Nb", "4b", 0, 0, 0.5], ["O", "4e", 0, 0.25, 0.4336], ["O", "4e", 0, 0.25, 0.8284], ["O", "16j", 0.2058, 0.0585, 0.6226], ["F", "4e", 0, 0.25, 0.1272]], "relaxed_in": "r²SCAN", "starting_structure": "a calculated one from the Materials Project"}, "values": {"band_gap_eV": 2.29, "gap_type": "indirect", "valence_top_at": "zone-boundary point k = (0, 0, 1)", "conduction_bottom_at": "Γ", "least_direct_gap_eV": 2.37, "least_direct_gap_at": "zone-boundary point k = (0, 0, 1)", "band_gap_with_spin_orbit_eV": null}, "ground_state": {"method": "r²SCAN", "program": "dft", "energy_above_hull_meV_per_atom": 22, "band_gap_eV": 0.38, "magnetic_order": "ferromagnetic", "kind_of_order_is_decided_in_this_method": false}, "notes_on_the_results": {"notes": ["Both edges belong to the majority spin.", "The remaining notes are on the crystal's structure and ground state.", "Its Eu has a moment of about 6 μB, which marks it as trivalent, or nearly so. The real trivalent ion has no moment in its ground state, since its orbital moment, which is left out here, cancels its spin. r²SCAN also puts its one empty majority-spin 4f level at or just above the Fermi level, which closes any real gap or makes it far too narrow.", "The magnetic order is undecided, since the lowest states are too close to rank with confidence.", "The gap depends on the order: in r²SCAN and on the same k-points, another state, with opposed spins and no net moment, has a gap that is 0.08 eV wider."]}, "run_times": {"this_property": ["HSE06 single point with band energies (22 atoms, 3×3×3 k-mesh, bands at 7 k-points, spin-polarised): 78 s on 16 vCPUs (Intel Xeon)."]}}